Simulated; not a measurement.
{"formula": "K3YF6", "space_group": "P2_1/c", "property": "the electronic and static permittivities, Born charges and optical vibrations at Γ", "method": {"name": "the dielectric response, starting from the crystal as relaxed in PBE", "program": "our DFT code", "run_in": "PBE", "as_run": ["Our DFT code calculated the response to a field and the vibrations at Γ by perturbation theory in PBE, for the relaxed crystal."], "by_quantity": ["birefringence: PBE, of the electrons alone, at long wavelengths; in size", "refractive index: PBE, of the electrons alone, at long wavelengths"], "in_general": "Perturbation theory gives the electronic permittivity and, except in most magnets, the Born charges. Where it can't take the ground state's functional, another stands in. Harmonic vibrations give the ions' part. Against measurements, r²SCAN's electronic permittivity was typically 5% off (HSE06's 2%), at worst 31% high or 66% low, and the top frequency 3%. Across 120 crystals, r²SCAN's static permittivity was typically 4% off below 20, and 21% above. Our DFT code gives the electrons' response and force constants. A repeat uses VASP. Our own scripts take slopes where runs give only forces or Berry phases, impose symmetry and sum rules, find the modes, and apply Gonze and Lee's formulas."}, "notes": ["Our DFT code calculated the response to a field and the vibrations at Γ by perturbation theory in PBE, for the relaxed crystal."], "caution": "Some of these results are doubtful; see the notes after them.", "values": {"electronic_permittivity": 1.97, "static_permittivity": null, "refractive_index": 1.404, "birefringence": 0.008, "lowest_optical_vibration_at_Γ_in_cm⁻¹": 35, "highest_vibration_at_Γ_without_the_longitudinal_shift_in_cm⁻¹": 443, "highest_vibration_at_Γ_with_the_longitudinal_shift_in_cm⁻¹": 445}, "structure": {"cell": {"a": 6.401, "b": 6.644, "c": 11.113, "beta": 124.39}, "sites": [["K", "2a", 0, 0, 0], ["K", "4e", 0.2259, 0.05, 0.7429], ["Y", "2d", 0.5, 0, 0.5], ["F", "4e", 0.1739, 0.178, 0.451], ["F", "4e", 0.2539, 0.7334, 0.4241], ["F", "4e", 0.3953, 0.0631, 0.2788]], "relaxed_in": "PBE", "starting_structure": "a calculated one from the Materials Project"}, "notes_on_the_results": {"notes": ["Electronic permittivity ε∞, with the ions held: 1.97 along b, and from 1.96 to 1.98 in the plane of a and c, with a mean of 1.97. Well below the gap and above the vibrations, the mean gives a refractive index of 1.404, and the birefringence is 0.008.", "Born charges in e, as means over directions: K1 +1.19, K2 +1.16, Y +3.33, F1 −1.14 (principal values −1.65, −0.91 and −0.87), F2 −1.14 (principal values −1.67, −0.90 and −0.85), F3 −1.14 (principal values −1.62, −0.96 and −0.83).", "The static permittivity is too unsure to count as a result. It rests on a polar vibration so soft, at 35 cm⁻¹, that a small error in the forces would change it by more than a fifth. As calculated, the static permittivity would be 8.10 along b, and from 7.33 to 22.0 in the plane of a and c, with a mean of 12.5. The polar vibrations' mean frequency, weighted by what each adds and taken over inverse squares, is only roughly 45 cm⁻¹.", "Optical vibrations at Γ, without the longitudinal shift, run from 35 to 443 cm⁻¹, and number 57. The lowest one's kinetic energy is 59% F, 24% K and 17% Y, and the highest one's 100% F. With the field that a long polar wave brings, the highest frequency in any direction is 445 cm⁻¹, and that vibration's kinetic energy is 70% F and 27% Y."], "on_the_method": {"caveats": ["The static permittivity is too unsure to count as a result. It rests on a polar vibration so soft, at 35 cm⁻¹, that a small error in the forces would change it by more than a fifth."]}}, "run_times": {"this_calculation": ["Our DFT code, PBE DFPT Γ-point phonons, permittivity and Born charges with their ground state (20 atoms, 24 k-points): 3.2 min on 16 vCPUs (Intel Xeon)."]}}